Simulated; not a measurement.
{"formula": "Rb2NaPbBr5", "space_group": "Cmc2_1", "property": "orbital make-up of the electronic states", "method": {"name": "r²SCAN+rVV10, with Löwdin's projections of the states", "program": "our DFT code", "known_error": "In our tests on 61 crystals, our DFT code and VASP agreed within 0.05 eV on a centre and 1 point on a share nine times in ten, but another choice of orbitals often changes a share by 10 to 60% of itself, and typically moves a centre by 0.1 eV, or by 0.3 for an early metal's d and 0.7 for a metal's p."}, "notes": ["Our DFT code projects the states on free atoms' orbitals, made orthogonal by Löwdin's method, and our own script averages over energy, so counts and shares are approximate.", "A shell's centre is the mean energy of the middle 80% of its filled states, over all its element's atoms, and its marks are the means around their 10% and 90% points. Its count includes its share of the bonds, so a formally empty shell has one too.", "Energies are from the valence-band top, and states are counted down to −17 eV. A shell may have gaps between its marks, so its centre is a mean and needn't be a level. Weight in a distant band can pull a mark far out, and the centre too.", "The shares of the highest filled and the lowest empty state are means over any states that are degenerate with them. Those within 0.3 eV can differ, since a flatter band nearby can outweigh that state.", "The rest of the states lies in shells that aren't named, such as most elements' outer s, or in no orbital, as between the atoms. Most metals' empty p shells aren't projected on, so their neighbours' counts and shares take in part of that weight.", "These states are calculated without spin–orbit coupling, which would split Br 4p, Pb 6p and Rb 4p.", "The remaining notes are on the crystal's structure and ground state.", "Without spin–orbit coupling, the gap in r²SCAN+rVV10 of a halide of Tl or Pb is typically about 10% too narrow.", "With spin–orbit coupling a gap in r²SCAN+rVV10 is usually too narrow, so it needn't be nearer the real one than the gap without."], "caution": "The crystal's structure or ground state is in some doubt; see the notes after the results.", "values": {"filled_shells": {"Rb 4p": {"electrons_per_atom": 6.0, "centre_eV": -9.16, "lower_mark_eV": -9.2, "upper_mark_eV": -9.1}, "Pb 6s": {"electrons_per_atom": 2.0, "centre_eV": -6.28, "lower_mark_eV": -7.3, "upper_mark_eV": -0.4}, "Pb 6p": {"electrons_per_atom": 1.4, "centre_eV": null, "lower_mark_eV": null, "upper_mark_eV": -1.7}, "Br 4p": {"electrons_per_atom": 5.6, "centre_eV": -1.14, "lower_mark_eV": -2.3, "upper_mark_eV": -0.3}}, "shares_within_0.3_eV_of_the_valence_band_top_percent": {"Br 4p": 90, "Pb 6s": 8, "the rest": 1}, "shares_within_0.3_eV_of_the_conduction_band_bottom_percent": {"Pb 6p": 76, "Br 4p": 10, "the rest": 14}, "shares_of_the_highest_filled_state_percent": {"Br 4p": 83, "Pb 6s": 16, "the rest": 1}, "shares_of_the_lowest_empty_state_percent": {"Pb 6p": 78, "Br 4p": 8, "the rest": 14}}, "structure": {"cell": {"a": 4.575, "b": 19.364, "c": 13.978}, "sites": [["Rb", "4a", 0, 0.1041, 0], ["Rb", "4a", 0, 0.1314, 0.3857], ["Na", "4a", 0, 0.4771, 0.2261], ["Pb", "4a", 0, 0.2127, 0.6767], ["Br", "4a", 0, 0.064, 0.6307], ["Br", "4a", 0, 0.2786, 0.0313], ["Br", "4a", 0, 0.3106, 0.32], ["Br", "4a", 0, 0.3706, 0.6883], ["Br", "4a", 0, 0.4941, 0.9174]], "relaxed_in": "r²SCAN+rVV10", "starting_structure": "a calculated one from the Alexandria database"}, "ground_state": {"method": "r²SCAN+rVV10", "program": "our DFT code", "energy_above_hull_meV_per_atom": 28, "magnetic_order": "none"}, "notes_on_the_results": {"notes": ["Part of Pb 6p lies far down, among the s bands, which pull its lower mark down to −13.4 eV, and can pull its centre too, which comes out at −3.36 eV, so neither is given as a value.", "The highest energy at which Rb 4p holds most of the states is −9.01 eV, and the next band begins 1.95 eV above that.", "The remaining notes are on the crystal's structure and ground state.", "The crystal's relaxation moved far from the starting structure."]}, "run_times": {"this_property": ["Our DFT code, r²SCAN+rVV10 single point with density of states (18 atoms, 108 k-points, 676-point k-mesh for the density of states): 4.2 min on 16 vCPUs (Intel Xeon)."]}}